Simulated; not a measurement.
{"series": "Cr on In's site in different crystals, at a charge of +1, as a scatterer of heat", "what_changes": "the host, in order of its own conductivity", "about": "These values are gathered from the members' own records, and the series may have further members that aren't given here. A pair of members is compared in the methods that have both. The methods disagree on it if two put it in opposite orders, each by more than any stated margin, and it's otherwise too close to tell if one is within that margin. Signs are counted likewise. A percentage is null where the mean size is within the margin. Agreement between methods doesn't show that they're right.", "quantities": [{"quantity": "the thermal resistivity that 1e20 defects per cm³ add at 300 K, in m K/kW", "methods_and_checks": ["Each value is from VASP's force constants in that method, our T-matrix for one defect, and phono3py's Boltzmann equation, with our own sum over the three lowest branches. HSE06 and PBEsol take part of their force constants from r²SCAN, so the three aren't independent. Scattering by free carriers is left out, and for dopants that give them the measured added resistivity is typically four times r²SCAN's. For other impurities r²SCAN's is typically off by a factor of 1.6, either way. Both missed our pass mark of 1.5. Defects nearly always lower the conductivity, so the tally of signs says little here."], "members": [{"member": "In2O3", "note": "It's at 24d (0.2838, 0, 0.25).", "r²SCAN": 5.51, "HSE06": 5.5, "PBEsol": 6.14}, {"member": "InAs", "r²SCAN": 18.1, "HSE06": 20.4, "PBEsol": 21.2}], "agreement": {"all methods": {"on_each_member's_sign": {"agree": 2, "disagree": 0}, "on_each_pair's_order": {"agree": 1, "disagree": 0}}, "HSE06 against r²SCAN": {"on_each_member's_sign": {"agree": 2, "disagree": 0}, "on_each_pair's_order": {"agree": 1, "disagree": 0}, "mean_difference": 1.14, "mean_absolute_difference_as_percent_of_the_mean_size": 9.8, "mean_absolute_difference_in_changes_between_members_as_percent_of_their_mean_size": 18.3}, "PBEsol against r²SCAN": {"on_each_member's_sign": {"agree": 2, "disagree": 0}, "on_each_pair's_order": {"agree": 1, "disagree": 0}, "mean_difference": 1.86, "mean_absolute_difference_as_percent_of_the_mean_size": 15.8, "mean_absolute_difference_in_changes_between_members_as_percent_of_their_mean_size": 19.6}}}, {"quantity": "the fall in the conductivity, as a mean over directions, at 300 K with 1e20 defects per cm³, in per cent", "methods_and_checks": ["Each value is from VASP's force constants in that method, our T-matrix for one defect, and phono3py's Boltzmann equation, with our own sum over the three lowest branches. HSE06 and PBEsol take part of their force constants from r²SCAN, so the three aren't independent. Scattering by free carriers is left out, and for dopants that give them the measured added resistivity is typically four times r²SCAN's. For other impurities r²SCAN's is typically off by a factor of 1.6, either way. Both missed our pass mark of 1.5. Defects nearly always lower the conductivity, so the tally of signs says little here."], "members": [{"member": "In2O3", "note": "It's at 24d (0.2838, 0, 0.25).", "r²SCAN": 6.6, "HSE06": 6.3, "PBEsol": 7.0}, {"member": "InAs", "r²SCAN": 31.4, "HSE06": 36.7, "PBEsol": 31.4}], "agreement": {"margin": 1.0, "all methods": {"on_each_member's_sign": {"agree": 2, "disagree": 0}, "on_each_pair's_order": {"agree": 1, "disagree": 0}}, "HSE06 against r²SCAN": {"on_each_member's_sign": {"agree": 2, "disagree": 0}, "on_each_pair's_order": {"agree": 1, "disagree": 0}, "mean_difference": 2.5, "mean_absolute_difference_as_percent_of_the_mean_size": 14.7, "mean_absolute_difference_in_changes_between_members_as_percent_of_their_mean_size": 22.6}, "PBEsol against r²SCAN": {"on_each_member's_sign": {"agree": 2, "disagree": 0}, "on_each_pair's_order": {"agree": 1, "disagree": 0}, "mean_difference": 0.2, "mean_absolute_difference_as_percent_of_the_mean_size": 1.1, "mean_absolute_difference_in_changes_between_members_as_percent_of_their_mean_size": 1.6}}}, {"quantity": "the guest's mean stiffness against being moved alone, as a change in per cent from that of the atom that it replaces", "methods_and_checks": ["Each value is from VASP's force constants in that method, our T-matrix for one defect, and phono3py's Boltzmann equation, with our own sum over the three lowest branches. HSE06 and PBEsol take part of their force constants from r²SCAN, so the three aren't independent. Scattering by free carriers is left out, and for dopants that give them the measured added resistivity is typically four times r²SCAN's. For other impurities r²SCAN's is typically off by a factor of 1.6, either way. Both missed our pass mark of 1.5."], "members": [{"member": "In2O3", "note": "It's at 24d (0.2838, 0, 0.25).", "r²SCAN": 25.0, "HSE06": 29.0, "PBEsol": 24.0}, {"member": "InAs", "r²SCAN": 18.0, "HSE06": 0.0, "PBEsol": 35.0}], "agreement": {"margin": 2.0, "all methods": {"on_each_member's_sign": {"agree": 1, "disagree": 0, "too_close_to_tell": 1}, "on_each_pair's_order": {"agree": 0, "disagree": 1}}, "HSE06 against r²SCAN": {"on_each_member's_sign": {"agree": 1, "disagree": 0, "too_close_to_tell": 1}, "on_each_pair's_order": {"agree": 1, "disagree": 0}, "mean_difference": -7.0, "mean_absolute_difference_as_percent_of_the_mean_size": 51.2, "mean_absolute_difference_in_changes_between_members_as_percent_of_their_mean_size": 314.3}, "PBEsol against r²SCAN": {"on_each_member's_sign": {"agree": 2, "disagree": 0}, "on_each_pair's_order": {"agree": 0, "disagree": 1}, "mean_difference": 8.0, "mean_absolute_difference_as_percent_of_the_mean_size": 41.9, "mean_absolute_difference_in_changes_between_members_as_percent_of_their_mean_size": 257.1}}}]}